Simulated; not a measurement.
{"formula": "TiMo(PO4)3", "space_group": "R3c", "property": "Bader charges", "method": {"name": "r²SCAN+U (U = 1.4 eV on Ti and 2.7 eV on Mo), with Bader's analysis of the density", "program": "our DFT code", "known_error": "In our tests on over 100 crystals, our DFT code's and VASP's mean charges of an element differed by 0.01 e in the median, and by about 0.3 e at most, in perchlorates, where our DFT code's match a calculation with all the electrons."}, "notes": ["Sites are numbered by element in the order of the structure's list, and are given only where an element's atoms differ by 0.05 e or more.", "A Bader charge is not an oxidation state: in a salt it's usually smaller, and in an alloy it also counts how the atoms share the space.", "Our own script averages the atoms' charges, and gives any maximum of the density on a bond between two like atoms of a non-metal or metalloid to those atoms.", "The remaining notes are on the crystal's structure and ground state.", "The gap in r²SCAN+U may be too narrow, but a U on Mo or W can also open a gap in a crystal that is really a metal.", "r²SCAN+U can choose the wrong magnetic order, or give one to a crystal that really has none.", "A U can give moments to a compound with one d electron that really has none, as it does the metal SrVO₃, and VO₂, whose ions really pair."], "caution": "The crystal's structure or ground state is in some doubt; see the notes after the results.", "structure": {"cell": {"a": 8.633, "c": 21.44}, "sites": [["Ti", "6a", 0, 0, -0.0004], ["Mo", "6a", 0, 0, 0.2201], ["P", "18b", 0.0029, 0.2859, 0.1096], ["O", "18b", 0.0205, 0.1927, 0.0527], ["O", "18b", 0.0283, 0.1961, 0.772], ["O", "18b", 0.1573, 0.468, 0.8361], ["O", "18b", 0.1657, 0.4708, 0.1157]], "relaxed_in": "r²SCAN+U (U = 1.4 eV on Ti and 2.7 eV on Mo)", "starting_structure": "a calculated one from the Materials Project"}, "values": {"mean_charges_e": {"Ti": 2.54, "Mo": 2.85, "P": 3.92, "O": -1.43}, "charges_of_unlike_sites_e": {"O1": -1.48, "O2": -1.38, "O3": -1.41, "O4": -1.44}, "mean_basin_volumes_Å3": {"Ti": 6.7, "Mo": 9.2, "P": 2.8, "O": 16.1}}, "ground_state": {"method": "r²SCAN+U", "program": "our DFT code", "energy_above_hull_meV_per_atom": 19, "magnetic_order": "antiferromagnetic", "kind_of_order_is_decided_in_this_method": false}, "notes_on_the_results": {"notes": ["The basins leave out 6% of the cell, where the density is under 0.001 electrons per bohr³.", "The remaining notes are on the crystal's structure and ground state.", "The magnetic order is undecided, since the lowest states are too close to rank with confidence.", "The gap depends on the order: in r²SCAN+U and on the same k-points, another state, with a net moment of 1.0 μB per formula unit, has a gap that is 0.32 eV narrower."]}, "run_times": {"this_property": ["Our DFT code, r²SCAN+U single point with Bader charges (34 atoms, 108 k-points, spin-polarised): 77 s on 16 vCPUs (AMD EPYC)."]}}